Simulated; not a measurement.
{"formula": "Ni4RuGa5", "space_group": "P4/mmm", "property": "plasma frequency and Fermi velocity", "method": {"name": "r²SCAN", "program": "The DFT code and BoltzTraP2 26.3.1", "known_error": "In our tests on 28 metals, its plasma frequencies missed the measured ones by 13% in the median and were mostly too high, most of all in the magnets Fe and FeSn, at 1.7 and 2.6 times the measured."}, "notes": ["BoltzTraP2 interpolated the bands from 1071 irreducible k-points. The sums over the Fermi surface are at 300 K, without spin–orbit coupling. The plasma frequency is Drude's, unscreened. All electrons are taken to have one mean free path λ, which isn't calculated. Correlations that make electrons heavier are left out."], "values": {"plasma_frequency_eV": 5.41, "rms_fermi_velocity_1e5_m_per_s": 5.65, "resistivity_times_mean_free_path_1e-16_ohm_m2": 10.2, "lowest_plasma_frequency_eV": 3.89, "highest_plasma_frequency_eV": 6.02, "resistivity_times_mean_free_path_along_best_axis_1e-16_ohm_m2": 8.28, "resistivity_times_mean_free_path_along_worst_axis_1e-16_ohm_m2": 19.1}, "structure": {"cell": {"a": 2.952, "c": 14.088}, "sites": [["Ni", "2g", 0, 0, 0.2057], ["Ni", "2g", 0, 0, 0.4006], ["Ru", "1a", 0, 0, 0], ["Ga", "1d", 0.5, 0.5, 0.5], ["Ga", "2h", 0.5, 0.5, 0.1049], ["Ga", "2h", 0.5, 0.5, 0.3035]], "relaxed_in": "r²SCAN", "starting_structure": "a calculated one from the Alexandria database"}, "ground_state": {"method": "r²SCAN", "program": "dft", "energy_above_hull_meV_per_atom": 45, "magnetic_order": "none"}, "notes_on_the_results": {"notes": ["The plasma frequency is 6.02 eV in the ab plane and 3.89 along c, with a root mean square of 5.41. On their own k-mesh, these sums have 0.43 states per eV and atom at the Fermi level.", "The resistivity times λ is 8.28 × 10⁻¹⁶ Ω m² in the ab plane and 19.1 along c, with a harmonic mean of 10.2."]}, "run_times": {"this_property": ["r²SCAN single point with band energies (10 atoms, 507 k-points, bands at 77 k-points): 20 s on 4 vCPUs (AMD EPYC).", "r²SCAN single point with band energies, 6 runs (10 atoms, 507 k-points): from 12 s (bands at 180 k-points) to 22 s (bands at 1,071 k-points) on 16 vCPUs (AMD EPYC), summing to 99 s.", "BoltzTraP2, band interpolation and Boltzmann transport, 4 runs (10 atoms, 8 bands): from 8 s (77 irreducible k-points) to 22 s (1,071 irreducible k-points) on 4 vCPUs (AMD EPYC), summing to 56 s.", "Together these used 31 vCPU-minutes."]}}